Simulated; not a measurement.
{"material": "amorphous Si₆₂Ca₃₈ oxynitride with 22% N", "family": "silicate glasses and oxynitrides", "design": {"base": "Si", "second": "Ca", "second_percent": 38, "third": null, "third_percent": 0, "fourth": null, "fourth_percent": 0, "nitrogen": 22}, "nominal_atomic_percent": {"Ca": 15.45, "N": 13.05, "O": 46.29, "Si": 25.21}, "method": "One cell of this glass, which learned potentials quenched from the melt and DFT then relaxed. One cell's values scatter about the glass's. Springs kept the hot anions from pairing. So fast a quench leaves more disorder than a real glass has, and the composition may really crystallise or unmix. VASP then calculated the cells in r²SCAN+rVV10 at one k-point, without spin. A learned potential proposes how the ions follow a strain or a field, and directions in which it slides are pinned. That can leave one cell's modulus a fifth too high. The moduli are Voigt's averages, an upper bound. Neighbours are counted within 1.32 times the cation's usual distance to its three nearest anions, and their means are over the cations. The mean bond length averages each kind of bond's median. The formation energy is from the elements' crystals and molecules, with no correction. The electrons' responses are plain r²SCAN's. The spectrum is of independent electrons on a finer mesh, with the empty bands raised by HSE06's shift. Tauc's line is fitted where α is 30,000 to 200,000 per cm, and no gap is given where it ends well below the cells' lowest transitions. The index is at 633 nm, from ε∞ in a finite field, with that spectrum's dispersion.", "check_against_measurements": {"summary": "Against measurements on dense films and bulk glasses of oxides and oxynitrides, this method's mean error, and its root-mean-square error in a change, were: density 1% low and 5% (45 cases); Young's modulus 18% low and 21% (29 cases); index 1% high and 3% (34 cases); dielectric constant κ 3% low and 37% (76 cases); Tauc gap 13% low and 23% (31 cases, and 1 with no value). Over amorphous materials of all sorts, they were 1% high and 2% for 50 bond lengths, and 1% high and 13% for 53 coordination numbers. No formation energy or thermal conductivity was compared.", "properties": {"density": {"bar": "met", "least_change_taken_as_resolved": "12%"}, "Young's modulus": {"bar": "missed, with an error in a change of 21% (23% among films), against a bar of 11% and 64% for predicting no change", "least_change_taken_as_resolved": "26%"}, "refractive index": {"bar": "missed, with an error in a change of 4.1% among films, against a bar of 3.5% and 19% for predicting no change", "least_change_taken_as_resolved": "7%"}, "dielectric constant κ": {"bar": "missed, with an error in a change of 37% (45% among films), against a bar of 15% and 90% for predicting no change", "least_change_taken_as_resolved": "45%"}, "Tauc gap": {"bar": "missed, with an error in a change of 23%, against a bar of 9% and 39% for predicting no change", "least_change_taken_as_resolved": "26%"}, "mean bond length": {"bar": "missed, with an error in a change of 2.7% among films, against a bar of 2% and 22% for predicting no change", "least_change_taken_as_resolved": "4%"}, "mean coordination number": {"bar": "missed, with an error in a change of 13% (15% among films), against a bar of 10% and 69% for predicting no change", "least_change_taken_as_resolved": "17%"}}}, "atoms_in_the_cell": {"Ca": 16, "N": 14, "O": 49, "Si": 27}, "density_g_per_cm3": 2.689, "youngs_modulus_gpa": 78.424, "mean_coordination": 4.651, "mean_bond_length_angstrom": 1.997, "formation_energy_ev_per_atom": -2.683, "static_dielectric_constant": 8.507, "refractive_index": 1.682, "tauc_gap_ev": 5.386, "bulk_modulus_gpa": 55.306, "shear_modulus_gpa": 31.03, "electronic_dielectric_constant": 2.77, "hse06_gap_between_levels_at_gamma_ev": 4.425, "failures": [], "structure_from_the_learned_potential": {"cubic_cell_side_angstrom": 11.403, "positions_angstrom": {"Ca": [[6.97, 4.448, 3.478], [4.499, 0.382, 6.48], [3.276, 3.561, 4.26], [3.962, 0.184, 10.044], [1.873, 3.667, 1.139], [7.086, 5.082, 10.476], [5.761, 7.964, 5.008], [9.644, 6.298, 1.785], [10.466, 7.477, 5.404], [11.353, 8.839, 2.007], [1.899, 2.436, 8.275], [10.053, 0.554, 3.062], [0.327, 4.316, 5.845], [8.568, 9.887, 11.178], [5.184, 9.823, 1.745], [7.6, 1.209, 8.293]], "N": [[0.146, 6.933, 9.09], [3.414, 8.55, 4.806], [1.667, 10.027, 11.344], [6.906, 8.223, 0.13], [0.608, 4.737, 10.757], [1.985, 2.435, 5.872], [10.273, 9.765, 6.339], [0.981, 9.295, 4.606], [6.493, 8.519, 8.741], [1.317, 6.417, 5.026], [4.478, 9.293, 10.838], [6.487, 2.842, 9.565], [5.227, 6.48, 10.127], [6.845, 8.466, 2.893]], "O": [[9.657, 5.479, 5.972], [2.461, 8.451, 9.37], [5.202, 0.441, 2.607], [9.519, 7.984, 3.401], [0.229, 9.611, 9.008], [7.429, 2.975, 0.635], [6.304, 1.639, 6.482], [3.486, 5.274, 0.373], [7.68, 3.793, 6.295], [2.597, 7.667, 0.65], [0.516, 11.141, 2.09], [5.22, 1.559, 0.219], [2.786, 0.041, 4.581], [9.794, 4.117, 0.932], [10.098, 2.729, 10.179], [0.805, 4.421, 8.03], [0.325, 6.646, 2.449], [9.622, 1.504, 1.024], [7.136, 6.039, 5.114], [5.622, 11.155, 8.562], [10.73, 0.042, 10.527], [3.8, 2.818, 2.21], [7.821, 10.546, 7.361], [9.013, 7.882, 9.173], [0.088, 0.475, 4.82], [3.067, 0.628, 1.008], [7.674, 6.021, 7.795], [1.448, 8.158, 7.0], [4.057, 3.947, 9.744], [5.535, 9.713, 6.387], [10.194, 7.82, 0.08], [4.96, 7.115, 1.788], [0.732, 1.989, 0.331], [5.447, 3.538, 4.775], [7.352, 5.917, 1.658], [4.049, 1.815, 8.4], [8.177, 8.186, 6.597], [2.772, 9.905, 2.447], [1.363, 11.15, 6.658], [9.471, 5.509, 10.238], [8.178, 10.008, 4.654], [8.662, 2.914, 3.03], [9.028, 10.135, 2.108], [1.739, 0.469, 9.376], [7.569, 0.588, 10.654], [1.116, 4.251, 3.44], [2.873, 5.968, 2.763], [2.588, 5.917, 9.295], [5.263, 3.919, 7.381]], "Si": [[0.213, 10.402, 5.705], [7.804, 7.616, 8.113], [6.256, 9.924, 7.79], [5.011, 3.067, 8.759], [8.355, 9.126, 3.223], [1.608, 0.915, 5.461], [0.787, 10.775, 10.008], [8.658, 9.743, 6.204], [6.138, 3.201, 6.184], [10.454, 4.246, 10.786], [3.508, 6.544, 1.393], [10.742, 1.545, 11.193], [5.684, 8.12, 10.32], [8.835, 2.876, 1.468], [3.892, 5.516, 10.157], [1.93, 10.935, 1.396], [2.871, 8.818, 10.896], [1.332, 5.866, 3.418], [2.581, 9.843, 4.099], [6.616, 7.388, 1.58], [6.692, 1.901, 10.961], [1.035, 5.427, 9.272], [1.07, 8.278, 8.567], [4.389, 1.428, 1.686], [1.94, 7.94, 5.424], [10.141, 7.077, 10.044], [8.072, 5.39, 6.262]]}}, "structure_relaxed_by_dft": {"cubic_cell_side_angstrom": 11.369, "positions_angstrom": {"Ca": [[6.888, 4.434, 3.41], [4.432, 0.37, 6.496], [3.257, 3.549, 4.253], [3.94, 0.193, 10.028], [1.886, 3.646, 1.128], [7.073, 5.066, 10.465], [5.748, 7.926, 5.006], [9.616, 6.286, 1.77], [10.447, 7.444, 5.376], [11.335, 8.812, 1.99], [1.885, 2.429, 8.251], [9.969, 0.532, 3.084], [0.315, 4.294, 5.823], [8.563, 9.875, 11.147], [5.193, 9.792, 1.737], [7.568, 1.205, 8.251]], "N": [[0.147, 6.912, 9.055], [3.415, 8.516, 4.768], [1.661, 10.026, 11.309], [6.878, 8.235, 0.14], [0.633, 4.717, 10.72], [1.972, 2.428, 5.861], [10.258, 9.691, 6.349], [0.979, 9.249, 4.581], [6.458, 8.488, 8.706], [1.32, 6.379, 5.015], [4.463, 9.28, 10.812], [6.473, 2.841, 9.524], [5.22, 6.466, 10.107], [6.833, 8.418, 2.901]], "O": [[9.634, 5.454, 5.966], [2.455, 8.443, 9.343], [5.235, 0.442, 2.592], [9.509, 7.956, 3.387], [0.218, 9.581, 8.979], [7.425, 2.986, 0.622], [6.24, 1.624, 6.465], [3.457, 5.271, 0.368], [7.651, 3.756, 6.315], [2.573, 7.66, 0.653], [0.508, 11.125, 2.109], [5.219, 1.563, 0.211], [2.764, 0.048, 4.538], [9.804, 4.104, 0.953], [10.067, 2.721, 10.165], [0.8, 4.404, 7.992], [0.327, 6.62, 2.436], [9.597, 1.501, 1.049], [7.108, 5.988, 5.091], [5.598, 11.124, 8.546], [10.682, 0.033, 10.51], [3.84, 2.839, 2.208], [7.799, 10.511, 7.342], [8.975, 7.86, 9.141], [0.061, 0.46, 4.82], [3.069, 0.655, 1.027], [7.651, 5.986, 7.78], [1.462, 8.132, 6.972], [4.036, 3.928, 9.738], [5.515, 9.699, 6.352], [10.167, 7.819, 0.08], [4.945, 7.098, 1.786], [0.745, 1.962, 0.34], [5.417, 3.548, 4.761], [7.326, 5.888, 1.601], [4.026, 1.808, 8.384], [8.131, 8.151, 6.563], [2.766, 9.878, 2.418], [1.381, 11.098, 6.63], [9.458, 5.501, 10.232], [8.191, 9.993, 4.633], [8.613, 2.931, 3.041], [8.999, 10.094, 2.086], [1.718, 0.479, 9.335], [7.572, 0.595, 10.615], [1.111, 4.218, 3.417], [2.871, 5.944, 2.763], [2.592, 5.908, 9.24], [5.217, 3.92, 7.356]], "Si": [[0.214, 10.347, 5.694], [7.765, 7.586, 8.085], [6.231, 9.896, 7.764], [4.989, 3.063, 8.737], [8.338, 9.09, 3.211], [1.59, 0.912, 5.434], [0.772, 10.749, 9.975], [8.643, 9.704, 6.19], [6.101, 3.191, 6.169], [10.443, 4.234, 10.767], [3.49, 6.536, 1.391], [10.707, 1.534, 11.178], [5.665, 8.112, 10.291], [8.817, 2.882, 1.479], [3.883, 5.505, 10.124], [1.918, 10.933, 1.396], [2.857, 8.812, 10.87], [1.327, 5.835, 3.407], [2.575, 9.809, 4.069], [6.601, 7.368, 1.567], [6.69, 1.907, 10.917], [1.04, 5.41, 9.234], [1.068, 8.254, 8.534], [4.41, 1.438, 1.684], [1.95, 7.903, 5.397], [10.115, 7.07, 10.01], [8.047, 5.351, 6.247]]}}, "run_times": ["melt and quench on the learned potential PET-MAD-S 1.6 (with VASP's single points, to correct its pressure), 6 runs (96 to 106 atoms): 5,236 to 7,865 s each on 4 vCPUs (AMD EPYC).", "r²SCAN+rVV10 relaxation in VASP, 6 runs (96 to 106 atoms): 223 to 555 s each on 16 vCPUs (AMD EPYC, Intel Xeon).", "r²SCAN response to a field in VASP, 4 runs (96 to 106 atoms): 896 to 1,855 s each on 16 vCPUs (AMD EPYC).", "r²SCAN+rVV10 force constants in VASP, 4 runs (96 to 106 atoms): 468 to 879 s each on 16 vCPUs (AMD EPYC, Intel Xeon).", "r²SCAN+rVV10 elastic constants in VASP, 6 runs (96 to 106 atoms): 672 to 1,406 s each on 16 vCPUs (AMD EPYC, Intel Xeon).", "HSE06 levels in VASP, 4 runs (96 to 106 atoms): 94 to 235 s each on 16 vCPUs (AMD EPYC).", "r²SCAN optical spectrum in VASP, 4 runs (96 to 106 atoms): 429 to 978 s each on 16 vCPUs (AMD EPYC, Intel Xeon).", "r²SCAN response to a field in VASP (again, by damped steps, as the Born charges had missed their sum rule) (96 atoms): 2,996 s on 16 vCPUs (AMD EPYC)."]}